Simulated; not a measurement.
{"property": "migration barrier of a dopant or an impurity", "host": "SnO", "host_structure": "tetragonal", "guest": "Be", "defect": "interstitial Be", "charge": 2, "unpaired_electrons": 0, "choice_of_charge": "Only this charge was tried. It needn't be the stable one at a given Fermi level.", "definition": "The highest point of the lowest path that was found on which the guest can travel without end in at least one direction, counted from the defect's lowest form (a form is a relaxed local minimum), at a fixed charge and spin. As for diffusion in equilibrium, the path needn't pass through that form, though a guest that starts there has to get out of it first. The guest may take a host atom's site while that atom stays beside it (within 3.3 Å for the lowest form, unless the path has a lower one, and about 4.7 Å on the way, or 0.3 Å more in the larger cell). It leaves out the energy to form the defect, and any trapping at others.", "method": "Plane-wave PAW DFT in our DFT code, on the host's r²SCAN lattice, with the supercell fixed and all atoms free. Forms were relaxed from many starts and joined by climbing-image elastic bands, in r²SCAN at 420 eV, in 64 sites with one mean-value k-point. The search then went on from its low forms and hops in 216 sites with one mean-value k-point. In all it took 93 relaxations and 67 bands in r²SCAN. r²SCAN's barrier is from single points on the deciding structures, at 520 eV with 2×2×2 k-points. HSE06's adds to each of those the change from r²SCAN to HSE06 in the 64-site cell, where both relaxed the forms and the bands. HSE06 had no search of its own. The barrier has no spin polarisation. Single points at 420 eV, with the searches' k-points, then tested the lowest form and the highest saddle against r²SCAN's triplet and, if that lay under 2.5 eV above, against a start with opposite spins. Warnings about magnetism can come from those. A charged cell has a uniform background, and no correction, which would nearly cancel in a barrier. There is no zero-point, thermal, spin–orbit or added dispersion term.", "known_errors": "Against measured barriers of interstitials, r²SCAN missed 13 in covalent semiconductors, mostly silicon, by 0.11 eV on average (at worst 0.75 too low); 5 of H, Li and He in TiO₂, SnO₂ and In₂O₃ by 0.42 eV on average (at worst 1.15 too low); and 10 loosely measured ones, most in nitrides, by 0.43 eV on average (at worst 1.15 too low). HSE06 did about as well. None was of a halogen or in HfO₂, ZrO₂ or Al₂O₃, and a measured barrier can include trapping or be along a harder direction. The search can miss a lower form or path. A second one, with other random starts and twice the effort, moved 3 of 97 barriers by over 0.1 eV. VASP, on the same structures, came within 0.02 eV of 18 r²SCAN barriers of closed-shell defects in hosts with a gap, on average, and 0.11 at worst.", "migration_barrier_eV": {"r2SCAN": 0.88, "HSE06": 0.95}, "r2SCAN_barrier_is_for_travel": "within the (0 0 1) plane", "directions": {"about": "These are r²SCAN's as relaxed, and those by extent count from form A. Directions and planes are in the conventional cell, and stand for their equivalents, which together may span more dimensions than one path does. All but the lowest had a lighter search, and so are upper bounds.", "r2SCAN_barriers_by_extent_of_travel_eV": {"within the (0 0 1) plane": 0.88, "in all three dimensions": 2.09}}, "path": {"about": "Structures and energies here are r²SCAN's as relaxed, before the final single points, and energies count from form A. A letter stands for all of a form's copies by symmetry, and a hop may be taken either way. Up to five of the lowest forms are listed, with those on the path. Other atoms than those named may lie well off their sites.", "forms": {"A": {"r2SCAN_energy_eV": 0.0, "is": "Be between the sites. Nearest to the guest are 3 O at 1.52 to 1.55 Å."}, "B": {"r2SCAN_energy_eV": 0.72, "is": "Be between the sites. Nearest to the guest are 2 O at 1.52 Å."}, "C": {"r2SCAN_energy_eV": 1.14, "is": "Be between the sites, with a displaced O atom 1.5 Å from it, and a host atom on another element's site. Nearest to the guest are 2 O at 1.49 to 1.53 Å."}, "D": {"r2SCAN_energy_eV": 1.31, "is": "Be between the sites. Nearest to the guest are 1 O at 1.51 Å."}, "E": {"r2SCAN_energy_eV": 1.47, "is": "Be between the sites. Nearest to the guest are 2 O at 1.50 Å."}}, "hops": [{"hop": 1, "between": ["B", "A"], "largest_moves": "Be by 1.7 Å", "r2SCAN_energies_along_it_eV": [0.72, 0.73, 0.88, 0.25, 0.11, 0.02, 0.0], "is_the_highest": true}, {"hop": 2, "between": ["A", "B"], "largest_moves": "Be by 0.9 Å and O by 0.8 Å", "r2SCAN_energies_along_it_eV": [0.0, 0.02, 0.18, 0.81, 0.73, 0.72]}, {"hop": 3, "between": ["A", "A"], "largest_moves": "O by 0.5 Å, Sn by 0.4 Å, Sn by 0.4 Å, O by 0.4 Å and O by 0.4 Å", "r2SCAN_energies_along_it_eV": [0.0, 0.01, 0.01, 0.01, 0.0]}], "a_sequence_of_hops_that_repeats": [1, 2, 3], "at_the_highest_saddle": "Nearest to the guest are 2 O at 1.48 to 1.49 Å."}, "r2SCAN_as_relaxed_by_sites_in_the_supercell_eV": {"64": 0.91, "216": 0.88, "64, for the larger cell's form and saddle": 0.91}, "structures": {"about": "The cells are the host's r²SCAN ones. The atoms are those within 4.5 Å of the guest, in Å from it, as r²SCAN relaxed them. The saddle needn't lie beside the lowest form.", "space_group": "P4/nmm (129)", "conventional_cell_ang": [[3.808, 0.0, 0.0], [0.0, 3.808, 0.0], [0.0, 0.0, 4.94]], "supercell_ang": [[-11.423, 11.423, 0.0], [-11.423, -11.423, 0.0], [11.423, 0.0, 14.819]], "lowest_form": ["Be 0.00 0.00 0.00", "O 0.05 1.51 -0.17", "O 1.25 -0.79 0.48", "O -1.43 -0.54 0.26", "Sn -0.18 -1.32 2.13", "Sn -2.25 1.26 -0.88", "Sn 2.03 1.58 -1.08", "O -0.28 -2.91 0.78", "Sn 1.59 -2.74 -0.64", "Sn -0.12 3.08 1.34", "Sn -1.96 -2.69 -0.66", "Sn -0.13 -0.67 -3.42", "O 3.55 1.08 0.36", "O -2.15 3.04 0.38", "O 1.96 3.25 0.24", "Sn 3.57 -0.72 1.55", "O -3.95 1.01 0.42", "O 3.45 -2.57 0.39", "Sn -4.07 -0.74 1.69", "O -3.72 -2.46 0.47"], "highest_saddle": ["Be 0.00 0.00 0.00", "O -1.34 0.46 -0.43", "O 0.62 -1.29 -0.43", "O 0.80 2.26 0.00", "Sn 1.43 0.98 1.66", "Sn -1.40 -1.62 -1.58", "O 2.83 0.52 0.15", "Sn -1.13 2.52 -1.32", "Sn -3.09 0.53 0.88", "Sn 2.77 -1.26 -1.28", "Sn 0.76 -3.19 0.89", "O -3.12 -1.47 -0.22", "O -1.16 -3.30 -0.24", "Sn 2.70 2.36 -1.27", "O -3.00 2.53 -0.20", "Sn -1.13 -1.34 3.63", "O 2.68 -3.09 -0.19", "Sn 0.74 0.51 -4.00", "O -1.02 4.37 -0.13"]}, "warnings_in_any_run_including_those_set_aside": {"cutoff_below_recommended": "The cutoff of 420 eV is below the recommended 500 eV.", "neb_end_point": "The last end point has a residual force of 0.0563 eV/Å, so the barrier from this end point is underestimated.", "lost_moment": "An atom or the cell lost its initial magnetic moment."}, "run_times": ["a first look at one charge, with several r²SCAN relaxations side by side, in our DFT code (65 atoms): 115 s on 16 vCPUs (AMD EPYC).", "a stretch of the search, which is many r²SCAN relaxations and elastic bands, in our DFT code, 3 runs (65 to 217 atoms): 2,747 to 6,406 s each on 16 vCPUs (AMD EPYC).", "r²SCAN single point, in our DFT code, 2 runs (65 atoms): 13 to 24 s each on 16 vCPUs (AMD EPYC).", "r²SCAN single point, at the higher cutoff and on the finer mesh, in our DFT code, 4 runs (217 atoms): 368 to 424 s each on 16 vCPUs (AMD EPYC).", "relaxations in r²SCAN and then in HSE06, in our DFT code (65 atoms): 97 s on 16 vCPUs (AMD EPYC).", "elastic bands in r²SCAN and then in HSE06, with their ends' relaxations, in our DFT code, 3 runs (65 atoms): 373 to 592 s each on 16 vCPUs (AMD EPYC).", "HSE06 single point, in our DFT code (65 atoms): 52 s on 16 vCPUs (AMD EPYC).", "r²SCAN single points that test a closed shell against spin-polarised states, in our DFT code (217 atoms): 896 s on 16 vCPUs (AMD EPYC).", "r²SCAN and HSE06 single points that test a closed shell against spin-polarised states, in our DFT code, 2 runs (65 atoms): 337 to 404 s each on 16 vCPUs (AMD EPYC)."]}